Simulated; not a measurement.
{"formula": "Mg2Pd3In2", "space_group": "R-3m", "property": "plasma frequency and Fermi velocity", "method": {"name": "r²SCAN", "program": "The DFT code and BoltzTraP2 26.3.1", "known_error": "In our tests on 28 metals, its plasma frequencies missed the measured ones by 13% in the median and were mostly too high, most of all in the magnets Fe and FeSn, at 1.7 and 2.6 times the measured."}, "notes": ["BoltzTraP2 interpolated the bands from 169 irreducible k-points. The sums over the Fermi surface are at 300 K, without spin–orbit coupling. The plasma frequency is Drude's, unscreened. All electrons are taken to have one mean free path λ, which isn't calculated. Correlations that make electrons heavier are left out."], "values": {"plasma_frequency_eV": 5.63, "rms_fermi_velocity_1e5_m_per_s": 8.42, "resistivity_times_mean_free_path_1e-16_ohm_m2": 13.9, "lowest_plasma_frequency_eV": 3.61, "highest_plasma_frequency_eV": 6.41, "resistivity_times_mean_free_path_along_best_axis_1e-16_ohm_m2": 11.2, "resistivity_times_mean_free_path_along_worst_axis_1e-16_ohm_m2": 26.6}, "structure": {"cell": {"a": 4.556, "c": 21.613}, "sites": [["Mg", "6c", 0, 0, 0.1295], ["Pd", "3a", 0, 0, 0], ["Pd", "6c", 0, 0, 0.2559], ["In", "6c", 0, 0, 0.3858]], "relaxed_in": "r²SCAN", "starting_structure": "a calculated one from the Alexandria database"}, "ground_state": {"method": "r²SCAN", "program": "dft", "energy_above_hull_meV_per_atom": 49, "magnetic_order": "none"}, "notes_on_the_results": {"notes": ["The plasma frequency is 6.41 eV in the ab plane and 3.61 along c, with a root mean square of 5.63.", "The resistivity times λ is 11.2 × 10⁻¹⁶ Ω m² in the ab plane and 26.6 along c, with a harmonic mean of 13.9."]}, "run_times": {"this_property": ["r²SCAN single point with band energies, 2 runs (7 atoms, 392 k-points): 16 s (bands at 80 k-points) and 25 s (bands at 169 k-points) on 4 vCPUs (Intel Xeon).", "r²SCAN single point with band energies (7 atoms, 392 k-points, bands at 320 k-points): 11 s on 16 vCPUs (Intel Xeon).", "BoltzTraP2, band interpolation and Boltzmann transport, 2 runs (7 atoms, 5 bands): 13 s (80 irreducible k-points) and 13 s (169 irreducible k-points) on 4 vCPUs (Intel Xeon).", "Together these used 7.4 vCPU-minutes."]}}